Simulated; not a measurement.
{"formula": "Ag2ScInO4", "space_group": "P-3m1", "property": "point defect", "of": {"defect": "Ag on In's site"}, "method": {"name": "r²SCAN supercell at one k-point, searched from several starting structures in PBEsol, relaxed in VASP, given its energies by single points in our DFT code, corrected for its size, and set against HSE06's band edges", "program": "VASP 6.6.1 for the supercells' structures, with our DFT code for their energies, our DFT code for the band edges and the permittivity, and pydefect 0.10.1 for the correction", "known_error": "This sort of defect wasn't checked systematically, but donors' levels deeper than 0.1 eV were 0.4 eV from measured ones on average, and anion vacancies' 0.6 eV; formation energies were 0.5 eV off for Schottky and Frenkel pairs, nearly all in halides, and a like calculation of neutral oxygen vacancies was 0.8 eV off. All those tests but the oxygen vacancies' had VASP's energies for the supercells, and not our DFT code's. The cells weren't relaxed again in our DFT code, which would usually change the energies only slightly."}, "notes": ["Charges from +2 to −4 were calculated, in a supercell of 72 atoms whose images lie 9.7 Å apart. There, at one mean-value k-point, away from Γ, VASP relaxed 20 defect structures with PBEsol, and then, with r²SCAN, the best at each charge that the defect held. A relaxation stops, often at its first step in the second functional, once it is predicted to gain under 4 meV more in the first or 8 meV in the second, and that gain is counted. One that runs out of steps may have up to 50 meV left. The size correction (after Kumagai and Oba) uses a static permittivity of 7.9 to 11.8 by axis.", "Where Ag has a partly filled d or f shell, its levels are less sure, since r²SCAN misplaces such a shell.", "Each charge's spin was chosen at a k-point that splits degenerate levels, and in PBEsol unless another came close there, so a higher one may be the true one. Only the nearest neighbours are listed, so longer bonds may be left out.", "The remaining notes are on the crystal's structure and ground state.", "r²SCAN puts Cu's and Ag's filled d levels too high, so such a compound's gap is typically 0.8 to 1.5 eV too narrow, and can close."], "caution": "Some of these results are doubtful; see the notes after them.", "values": {"host_band_gap_eV": 2.18, "stable_charges": null, "transition_levels": [{"charges": "+1/0", "above_valence_band_eV": null, "below_conduction_band_eV": null}, {"charges": "0/-1", "above_valence_band_eV": null, "below_conduction_band_eV": null}], "formation_energy_with_fermi_level_at_valence_band_top_eV": {"+1": null, "0": null, "-1": 2.69, "-2": 4.98}, "formation_energy_with_fermi_level_in_mid_gap_eV": null, "growth_for_these_energies": {"chemical_potentials_from_elements_at_0_K_eV": {"Ag": 0.0, "In": -3.59}, "in_equilibrium_with": ["elemental Ag", "solid AgInO₂ from the Materials Project", "solid In₂O₃ from the Materials Project"]}, "unpaired_electrons": {"+1": 1, "0": 2, "-1": 1}}, "structure": {"cell": {"a": 3.243, "c": 12.524}, "sites": [["Ag", "2d", "1/3", "2/3", 0.246], ["Sc", "1a", 0, 0, 0], ["In", "1b", 0, 0, 0.5], ["O", "2d", "1/3", "2/3", 0.0805], ["O", "2d", "1/3", "2/3", 0.4126]], "relaxed_in": "r²SCAN", "starting_structure": "a calculated one from the Open Quantum Materials Database"}, "ground_state": {"method": "r²SCAN", "program": "our DFT code", "energy_above_hull_meV_per_atom": 3, "magnetic_order": "none"}, "notes_on_the_results": {"notes": ["Aligned by the mean electrostatic potential, HSE06's valence-band top lies 0.64 eV below r²SCAN's, and its conduction-band bottom 0.29 eV above r²SCAN's, whose gap is 1.26 eV with the supercell's settings. Unless it is said below, a deep level stays put while those edges move, so its depth changes by that edge's shift.", "The formation energies and levels are from single points in our DFT code with r²SCAN, at the same k-point, on the structures that VASP relaxed: the perfect cell's and the defect's at charges of +2, +1, 0, −1 and −2. The elements' energies are our DFT code's too, as the chemical potentials are. The structures, the spins, the orbitals that decide which states count and the relaxation that follows a capture are VASP's. So are r²SCAN's own gap and band edges above.", "It isn't clear whether one of its orbitals shifts with a band edge from r²SCAN to HSE06, which leaves its level (+2/+1) unsettled.", "At a charge of −1, with one unpaired electron and 44% of the atoms' spin on one Ag, it has 6 O at 2.18 to 2.43 Å, where In had 6 O at 2.17 Å. At a charge of 0, with two unpaired electrons and 35% of the atoms' spin on one Ag, it has 6 O at 2.19 Å, where In had 6 O at 2.17 Å. At a charge of +1, with one unpaired electron and 63% of the atoms' spin on one Ag and two O, it has 6 O at 2.08 to 2.24 Å, where In had 6 O at 2.17 Å. At a charge of +2, it has 6 O at 2.11 Å, where In had 6 O at 2.17 Å.", "By these energies the crystal can't form from O₂ at 1000 K and 1 bar (−1.10 eV for O), so, of the growths that its competing phases allow, the one that needs the least of that gas is taken, whether or not it is the best. These energies put the crystal 3 meV per atom above its competing phases of other formulas, which is within the functional's error, so it is taken as level with them, which narrows the chemical potentials' range or fixes them.", "The following capture's numbers are only for information, and aren't settled, since the energy of one of its two charges isn't. At a charge of −1 the defect can capture a hole from the valence-band top, which frees 1.42 eV. The energy that the atoms then give to phonons is uncertain, since before they move the captured carrier may lie partly in a band, so it isn't given, and nor is what follows from it. Any error in HSE06's gap passes into these energies. Transitions within Ag's own d or f shells weren't calculated.", "This method gives each carrier all of its band edge's move from r²SCAN to HSE06, or none of it, though a carrier may really take a part. Carriers that several atoms near the defect share are given none, which may leave the calculated state too low at a charge of +2, +1 and 0. So the energy at a charge of +2, +1 or 0 turns on that, and isn't settled. That leaves the list of stable charges, the formation energy in mid-gap and the levels (+2/+1), (+1/0) and (0/−1) unsettled.", "The energy at a charge of +2 turns on whether one of its orbitals shifts with a band edge from r²SCAN to HSE06, so neither that nor its levels are settled. Whether a charge more positive than +1 is stable isn't known, since that turns on an energy that this method can't give.", "These numbers aren't settled, and are only for information. The charges that came out stable are +2, +1, 0 and −1. With the Fermi level at the valence-band top, the formation energy came out at 0.44 eV at a charge of +2, 0.72 eV at +1 and 1.27 eV at 0. Counted from the valence-band top, the runs put the level (+2/+1) at 0.28 eV, the level (+1/0) at 0.55 eV and the level (0/−1) at 1.42 eV. In mid-gap the formation energy came out at 1.27 eV."]}, "run_times": {"this_property": ["Our DFT code, r²SCAN single point (8 atoms, 98 k-points): 7 s on 4 vCPUs (Intel Xeon).", "Our DFT code, HSE06 single point with band energies (8 atoms, 225 k-points, bands at 2 k-points): 63 s on 16 vCPUs (AMD EPYC).", "Our DFT code, r²SCAN single point with band energies (8 atoms, 225 k-points, bands at 4 k-points): 7 s on 4 vCPUs (Intel Xeon).", "Our DFT code, r²SCAN DFPT Γ-point phonons, permittivity and Born charges with their ground state (8 atoms, 225 k-points, further k-points of its own for the field's response): 25 s on 16 vCPUs (AMD EPYC).", "pydefect, finite-size charge corrections, 21 runs: 2 to 4 s each on 4 vCPUs, summing to 47 s.", "Our DFT code, r²SCAN single point, 6 runs (72 atoms, 1 k-point): from 30 s to 99 s (spin-polarised) on 4 vCPUs (Intel Xeon), summing to 6.7 min.", "Its runs, timed or not, include those on the perfect crystal, and any on an element, but not those behind its hull of competing phases."]}}